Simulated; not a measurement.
{"formula": "YCo3", "space_group": "Cmcm", "property": "relaxed structure and formation energy", "method": {"name": "r²SCAN", "program": "dft", "known_error": "On magnetic metals in our tests, it missed measured formation enthalpies by 0.08 eV per atom and volumes by 2% on average. Its competing phases and elements may have used any of our builds. Put on one zero, their energies agreed within 0.13 meV per atom in nine of ten, but about one magnetic run in fifty ended in another state."}, "notes": ["A learned potential took the relaxation's first steps, and DFT finished it. No distortion of lower symmetry was looked for, except any that an order of spins or orbitals brings, so the crystal may be unstable against one.", "The hull is built from a list of measured and predicted phases of these elements, in the same method. Most of those were relaxed by a learned potential and then loosely by DFT, which in a few left the potential's cell as it was.", "In our tests the cohesive energies of 22 transition metals missed by 0.4 eV per atom on average, and a compound carries its elements' errors in proportion.", "The states at the Fermi level are averaged over about 0.1 eV.", "A label such as Y1 counts that element's sites, in the structure's order.", "The formation energy is relative to hcp Y (ferromagnetic in r²SCAN, unlike the real metal; the moments lower that metal by about 40 meV per Y atom) and ferromagnetic fcc Co (lower in r²SCAN than its usual form).", "r²SCAN puts the magnetic metals Cr, Fe and Co too low in energy beside many of their compounds, so one that has been made can seem unstable, most of all where that element is among its competing phases. In our tests, the formation energies of CoSb, Co₂P, Zr₂Co, HfCo₂, FeGe, FeSi and Cr₃Si lay about 0.1 to 0.2 eV per atom above measured ones, but those of Pt's alloys with Cr or Fe (CrPt₃, FePt, FePt₃ and Fe₃Pt) lay about as far below.", "r²SCAN can give a metal moments that are too large, or that the real one lacks, and can choose the wrong order."], "structure": {"cell": {"a": 4.889, "b": 8.975, "c": 16.074}, "sites": [["Y", "4c", 0, 0.3559, 0.25], ["Y", "8f", 0, 0.3371, 0.0384], ["Co", "4a", 0, 0, 0], ["Co", "4c", 0, 0.0258, 0.25], ["Co", "4c", 0, 0.6884, 0.25], ["Co", "8f", 0, 0.1566, 0.629], ["Co", "16h", 0.2466, 0.0927, 0.1274]], "relaxed_in": "r²SCAN", "before_relaxation": {"source": "a calculated one from the Materials Project", "space_group": "P6_3/mmc", "cell": {"a": 5.011, "c": 16.075}, "sites": [["Y", "2c", "1/3", "2/3", 0.25], ["Y", "4f", "1/3", "2/3", 0.0375], ["Co", "2a", 0, 0, 0], ["Co", "2b", 0, 0, 0.25], ["Co", "2d", "1/3", "2/3", 0.75], ["Co", "12k", 0.1637, 0.3274, 0.6287]]}}, "values": {"formation_energy_eV_per_atom": -0.091, "energy_above_hull_meV_per_atom": 39, "cohesive_energy_eV_per_atom": 4.67, "band_gap_eV": 0.0, "states_at_fermi_level_per_eV_per_atom": 0.65, "unenhanced_sommerfeld_coefficient_mJ_per_K2_per_mol_of_atoms": 1.53, "density_g_per_cm3": 7.51, "volume_Å3_per_atom": 14.69, "magnetic_order": "ferromagnetic", "kind_of_order_is_decided_in_this_method": true, "net_moment_μB_per_formula_unit": 4.19, "dimensions_of_bonding": 3, "is_polar": false, "nearest_neighbours_Å": {"Co–Co": 2.39, "Y–Co": 2.85}, "neighbours": {"Y1": "18 Co at 2.87 to 3.30 Å and 2 Y at 3.41 Å", "Y2": "12 Co at 2.85 to 3.14 Å and 4 Y (2 at 3.15, 1 at 3.17 and 1 at 3.41 Å)", "Co1": "6 Co (2 at 2.50 and 4 at 2.52 Å) and 6 Y (4 at 2.91 and 2 at 3.09 Å) [icosahedron]", "Co2": "9 Co at 2.39 to 3.03 Å and 3 Y (2 at 2.88 and 1 at 2.96 Å)", "Co3": "9 Co (6 at 2.39 to 2.48 and 3 at 2.85 to 3.03 Å) and 3 Y (2 at 2.87 and 1 at 2.98 Å)", "Co4": "7 Co at 2.39 to 2.57 Å and 5 Y (2 at 2.85, 2 at 3.13 and 1 at 3.14 Å) [icosahedron]", "Co5": "7 Co at 2.39 to 2.57 Å and 5 Y at 2.88 to 3.30 Å [icosahedron]"}, "lowest_mixture_of_other_formulas": [{"formula": "Y3Co8", "space_group": "Im-3m", "share_of_atoms": 0.88, "formation_energy_eV_per_atom": -0.14, "structure_is_by_analogy": true}, {"formula": "YCo11", "space_group": "I4_1/amd", "share_of_atoms": 0.12, "formation_energy_eV_per_atom": -0.06, "structure_is_from": "our own calculations"}], "energy_above_that_mixture_meV_per_atom": 39}, "measured": ["Measured on YCo3 (phase not stated): saturation moment per atom 0.38 μB (4.2 K, crystalline compound).", "Measured on YCo3 (R-3m): saturation moment per atom 0.38 μB (crystalline, average Co moment).", "Measured on YCo3 (R-3m): volume 14.77 Å³/atom (diffraction)."], "notes_on_the_results": {"notes": ["The crystal's relaxation began in space group P6_3/mmc with 24 atoms in the primitive cell, and didn't keep that symmetry.", "Another structure of this formula, a measured one (COD 1539690) in space group R-3m, lies 3 meV per atom above the crystal, which counts as a tie, and has nearly the same volume."]}, "run_times": {"relaxation_and_ground_state": ["r²SCAN single point, 6 runs (24 atoms, spin-polarised): from 65 s (192 k-points, light settings) to 4.2 min (400 k-points) on 4 vCPUs, summing to 13 min.", "r²SCAN single point, 3 runs (24 atoms, 192 k-points, spin-polarised, light settings): 1.9 to 13 min each on 16 vCPUs, summing to 18 min.", "r²SCAN single point, 3 runs (24 atoms, 192 k-points, spin-polarised, light settings): 30 s to 2.4 min each on one H100 GPU, summing to 3.7 min.", "r²SCAN relaxation (24 atoms, 192 k-points, spin-polarised, 9 steps): 23 min on 4 vCPUs (Intel Xeon Platinum 8488C).", "r²SCAN relaxation (24 atoms, 192 k-points, spin-polarised, 12 steps): 32 min on 16 vCPUs (Intel Xeon).", "r²SCAN single point, 2 runs (24 atoms, 192 k-points, light settings): 17 s and 70 s (spin-polarised) on 4 vCPUs.", "r²SCAN single point, 2 runs (spin-polarised): 33 s (24 atoms, 300 k-points) and 1.8 min (48 atoms, 128 k-points, light settings) on 16 vCPUs (AMD EPYC).", "r²SCAN single point (48 atoms, 96 k-points, spin-polarised, light settings): 6 s on one H100 GPU.", "r²SCAN single point, with its SCF unconverged, 6 runs (24 atoms, 192 k-points, spin-polarised, light settings): 7.6 to 38 min each on 4 vCPUs (Intel Xeon), summing to 84 min.", "r²SCAN relaxation, 4 runs (24 atoms, spin-polarised): from 25 s (192 k-points, 5 steps) to 3.3 min (240 k-points, 2 steps) on 16 vCPUs, summing to 6.1 min.", "r²SCAN single point with band energies (24 atoms, 240 k-points, bands at 146 k-points, spin-polarised): 10 s on one H100 GPU.", "Together these used 24 vCPU-hours and 4.0 min of an H100."]}}